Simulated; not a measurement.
{"formula": "Sr2HfO4", "space_group": "P4_2/ncm", "property": "dielectric response", "method": {"name": "r²SCAN perturbation theory, at 0 K", "program": "dft", "known_error": "In our tests against measurements, in r²SCAN, electronic permittivities under 5, in transition metals' compounds, were typically 10% off (4 crystals), and static ones from 20 to 40 were 16% off (20, mostly measured at room temperature)."}, "notes": ["The indices and the reflectance, at normal incidence, hold well below the gap and above the vibrations, and the polarisability is by Clausius and Mossotti's relation. A single permittivity is a mean over directions, and the single index and the reflectance follow from the mean electronic permittivity. The principal indices are listed lowest first, and the birefringence is their spread.", "Tensors have x along a and y in the plane of a and b, and a Born tensor is that of the atom at its site's listed position, with a row for each direction of the field. An element's sites are numbered in the structure's order.", "The listed frequencies are harmonic, at Γ and transverse, with each degenerate set given once. Stability away from Γ wasn't calculated.", "The values leave out spin–orbit coupling.", "The remaining notes are on the crystal's structure and ground state.", "The gap in r²SCAN is typically 20 to 30% too narrow, by our tests."], "structure": {"origin_choice": 2, "cell": {"a": 5.821, "c": 12.575}, "sites": [["Sr", "8i", 0.0139, 0.0139, 0.1483], ["Hf", "4c", 0, 0, 0.5], ["O", "4a", 0.75, 0.25, 0], ["O", "4e", 0.25, 0.25, 0.4736], ["O", "8i", 0.0444, 0.0444, 0.6636]], "relaxed_in": "r²SCAN", "starting_structure": "a calculated one from the Materials Project"}, "values": {"static_permittivity": 20.1, "electronic_permittivity": 3.76, "ionic_permittivity": 16.3, "refractive_index": 1.94, "principal_refractive_indices": [1.938, 1.94, 1.94], "birefringence": 0.001, "reflectance_below_the_gap": 0.102, "electronic_polarisability_Å3_per_formula_unit": 12.2, "static_permittivity_tensor": [[23.0, 0, 0], [0, 23.0, 0], [0, 0, 14.1]], "electronic_permittivity_tensor": [[3.76, 0, 0], [0, 3.76, 0], [0, 0, 3.76]], "born_charges_e": [{"site": "Sr", "mean": 2.43, "tensor": [[2.35, 0.08, -0.01], [0.08, 2.35, -0.01], [-0.05, -0.05, 2.6]]}, {"site": "Hf", "mean": 5.34, "tensor": [[5.56, -0.03, 0.03], [-0.03, 5.56, 0.03], [0.29, 0.29, 4.89]]}, {"site": "O1", "mean": -2.65, "tensor": [[-3.17, -1.3, 0], [-1.3, -3.17, 0], [0, 0, -1.6]]}, {"site": "O2", "mean": -2.64, "tensor": [[-3.13, -1.19, 0], [-1.19, -3.13, 0], [0, 0, -1.65]]}, {"site": "O3", "mean": -2.46, "tensor": [[-1.98, 0, -0.07], [0, -1.98, -0.07], [-0.04, -0.04, -3.42]]}], "infrared_active_frequencies_cm-1": [60, 117, 122, 133, 140, 160, 171, 204, 206, 208, 236, 247, 257, 310, 342, 460, 478, 542, 587], "permittivity_that_each_adds": [0.0, 0.08, 0.24, 1.96, 0.41, 0.71, 1.36, 0.21, 6.72, 0.06, 0.91, 0.48, 0.11, 1.76, 0.09, 0.0, 0.48, 0.35, 0.36], "other_optical_frequencies_cm-1": [44, 95, 98, 102, 102, 114, 116, 122, 125, 126, 126, 142, 161, 162, 164, 167, 174, 192, 202, 215, 216, 221, 249, 259, 275, 289, 302, 321, 362, 373, 377, 391, 401, 413, 522, 565, 591, 622, 653, 822], "highest_polar_longitudinal_frequency_cm-1": 694}, "ground_state": {"method": "r²SCAN", "program": "dft", "energy_above_hull_meV_per_atom": 11, "magnetic_order": "none"}, "notes_on_the_results": {"notes": ["Of the 16.3 that the ions add to the mean permittivity, 6.72 comes from the vibration at 206 cm⁻¹ (kinetic energy 72% O and 22% Hf), 1.96 from that at 133 cm⁻¹ (64% Sr, 25% Hf and 11% O) and 1.76 from that at 310 cm⁻¹ (73% O and 26% Hf). The lowest vibration that adds 0.1 or more is at 122 cm⁻¹ (78% Sr and 19% Hf), and adds 0.24. The polar vibrations' mean frequency, weighted by what each adds and taken over inverse squares, is 193 cm⁻¹.", "The lowest optical vibration's kinetic energy is 88% O and 12% Sr, and the highest one's 100% O.", "The structure's symmetry forbids piezoelectricity."]}, "run_times": {"this_property": ["r²SCAN DFPT Γ-point phonons, permittivity and Born charges with their ground state (28 atoms, 32 k-points, further k-points of its own for the field's response): 1.8 min on 16 vCPUs (AMD EPYC)."]}}